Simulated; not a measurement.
{"formula": "Sc2Co3Ga9", "space_group": "C2/c", "property": "relaxed structure and formation energy", "method": {"name": "r²SCAN", "program": "dft", "known_error": "On alloys and other crystals with few anions or none in our tests, it missed measured formation enthalpies by 0.05 eV per atom and volumes by 1.5% on average. Its competing phases and elements may have used any of our builds. Put on one zero, their energies agreed within 0.13 meV per atom in nine of ten, but about one magnetic run in fifty ended in another state."}, "notes": ["A learned potential took the relaxation's first steps, and DFT finished it. No distortion of lower symmetry was looked for, except any that an order of spins or orbitals brings, so the crystal may be unstable against one.", "The hull is built from a list of measured and predicted phases of these elements, in the same method. Most of those were relaxed by a learned potential and then loosely by DFT, which in a few left the potential's cell as it was.", "In our tests the cohesive energies of 22 transition metals missed by 0.4 eV per atom on average, and a compound carries its elements' errors in proportion.", "The states at the Fermi level are averaged over about 0.1 eV.", "A label such as Co1 counts that element's sites, in the structure's order.", "The formation energy is relative to hcp Sc (ferromagnetic in r²SCAN, unlike the real metal; the moments lower that metal by about 40 meV per Sc atom), ferromagnetic fcc Co (lower in r²SCAN than its usual form) and α-Ga.", "r²SCAN puts the magnetic metals Cr, Fe and Co too low in energy beside many of their compounds, so one that has been made can seem unstable, most of all where that element is among its competing phases. In our tests, the formation energies of CoSb, Co₂P, Zr₂Co, HfCo₂, FeGe, FeSi and Cr₃Si lay about 0.1 to 0.2 eV per atom above measured ones, but those of Pt's alloys with Cr or Fe (CrPt₃, FePt, FePt₃ and Fe₃Pt) lay about as far below."], "structure": {"cell": {"a": 12.433, "b": 7.169, "c": 10.041, "beta": 114.36}, "sites": [["Sc", "8f", 0.1678, 0.0834, 0.2505], ["Co", "4c", 0.25, 0.25, 0], ["Co", "8f", 0.0856, 0.2436, 0.5004], ["Ga", "4e", 0, 0.3628, 0.25], ["Ga", "8f", 0.059, 0.0805, 0.9266], ["Ga", "8f", 0.1057, 0.4151, 0.0644], ["Ga", "8f", 0.1093, 0.3081, 0.7491], ["Ga", "8f", 0.2265, 0.4154, 0.4262]], "relaxed_in": "r²SCAN", "before_relaxation": {"source": "a calculated one from the Alexandria database", "space_group": "C2/c", "cell": {"a": 12.577, "b": 7.254, "c": 10.131, "beta": 114.47}, "sites": [["Sc", "8f", 0.1679, 0.0833, 0.2506], ["Co", "4c", 0.25, 0.25, 0], ["Co", "8f", 0.0855, 0.2441, 0.5005], ["Ga", "4e", 0, 0.3615, 0.25], ["Ga", "8f", 0.0587, 0.0789, 0.9254], ["Ga", "8f", 0.1062, 0.4143, 0.0636], ["Ga", "8f", 0.1103, 0.3075, 0.749], ["Ga", "8f", 0.2268, 0.4147, 0.4251]]}}, "values": {"formation_energy_eV_per_atom": -0.427, "energy_above_hull_meV_per_atom": 0, "cohesive_energy_eV_per_atom": 3.84, "band_gap_eV": 0.0, "states_at_fermi_level_per_eV_per_atom": 0.39, "unenhanced_sommerfeld_coefficient_mJ_per_K2_per_mol_of_atoms": 0.92, "density_g_per_cm3": 7.28, "volume_Å3_per_atom": 14.56, "magnetic_order": "none", "dimensions_of_bonding": 3, "is_polar": false, "nearest_neighbours_Å": {"Co–Ga": 2.42, "Sc–Ga": 2.87}, "neighbours": {"Sc": "11 Ga at 2.87 to 2.96 Å", "Co1 and Co2": "8 Ga at 2.42 to 2.52 Å", "Ga1 and Ga4": "2 Co at 2.44 Å, 6 Ga at 2.66 to 2.72 Å and 2 Sc at 2.88 to 2.90 Å", "Ga2 and Ga5": "3 Co at 2.42 to 2.49 Å, 5 Ga at 2.66 to 2.73 Å and 3 Sc at 2.87 to 2.96 Å", "Ga3": "3 Co (1 at 2.45, 1 at 2.51 and 1 at 2.52 Å), 5 Ga (2 at 2.70, 2 at 2.71 and 1 at 2.72 Å) and 2 Sc at 2.92 Å"}, "shortest_distances_of_other_pairs_Å": {"Sc–Co": 3.28}, "lowest_mixture_of_other_formulas": [{"formula": "ScCoGa5", "space_group": "P4/mmm", "share_of_atoms": 0.688, "formation_energy_eV_per_atom": -0.436, "structure_is_from": "the Materials Project"}, {"formula": "ScCo6Ga6", "space_group": "Immm", "share_of_atoms": 0.232, "formation_energy_eV_per_atom": -0.296, "structure_is_by_analogy": true}, {"formula": "Sc3CoGa5", "space_group": "P-62m", "share_of_atoms": 0.08, "formation_energy_eV_per_atom": -0.651, "structure_is_by_analogy": true}], "energy_above_that_mixture_meV_per_atom": -6}, "notes_on_the_results": {"notes": ["Another structure of this formula, one built by analogy with a form of Lu₂Co₃Ga₉, in space group Cmcm, is level with the crystal, and has nearly the same volume.", "No lower state came from starting with parallel or opposed spins."]}, "run_times": {"relaxation_and_ground_state": ["The learned potential PET-OMat, first guess at the structure, which DFT may not use (28 atoms): 11 s on 4 vCPUs (AMD EPYC).", "r²SCAN single point, 13 runs: from 23 s (28 atoms, 100 k-points, light settings) to 2.0 min (56 atoms, 50 k-points, spin-polarised, light settings) on 16 vCPUs (Intel Xeon), summing to 12 min.", "r²SCAN relaxation (28 atoms, 100 k-points, 6 steps): 27 s on 16 vCPUs (Intel Xeon).", "r²SCAN single point with band energies (28 atoms, 144 k-points, bands at 172 k-points): 73 s on 16 vCPUs (Intel Xeon).", "Together these used 3.5 vCPU-hours."]}}